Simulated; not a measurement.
{"formula": "CaAl2O4", "space_group": "P6_3", "property": "Seebeck coefficient against doping and temperature", "of": {"carriers": "electrons"}, "method": {"name": "Boltzmann equation at a constant relaxation time, on r²SCAN's bands with spin–orbit coupling", "program": "The DFT code and BoltzTraP2 26.3.1", "known_error": "In our only tests with gaps over 1 eV in r²SCAN, on three oxides and TiCoSb, whose gaps reach 2.2 eV, it fell short of all 14 measured coefficients, typically by a third. Our checks add no k-points between the lines that a note describes, so a value can occasionally be off by several times what they show, above all where many bands cross near an edge, as in a supercell."}, "notes": ["Each mass is that of one parabolic band with as many electrons and the same conductivity or Seebeck coefficient.", "The values without an axis are for grains of all orientations side by side.", "While one sign of carrier conducts, the coefficient depends on how the relaxation time changes with energy, and not on its length. The second set of values has scattering in proportion to the density of states, which in doped crystals missed measurements by more, nearly always falling short, and sometimes had the wrong sign.", "The highest power factor is sought among the dopings of 10¹⁷ to 10²¹ per cm³ that give the coefficient the carriers' own sign, and leave the Fermi level within 0.5 eV of the gap.", "Doping only moves the Fermi level in the static crystal's bands, which is crude at 10²¹ per cm³. Phonon drag and polarons are left out, and whether the crystal can be so doped or so heated isn't calculated.", "The remaining notes are on the crystal's structure and ground state.", "A real form can lie above another if it is made at high pressure or temperature. DFT can also misrank two forms, as r²SCAN puts rutile above anatase, and hcp Co above bcc.", "The gap in r²SCAN is typically 20 to 30% too narrow, by our tests."], "caution": "Some of these results are doubtful; see the notes after them.", "values": {"net_doping_per_cm3": [1e+18, 1e+19, 1e+20, 1e+21], "seebeck_coefficient_microvolt_per_K": {"300 K": [-390, -201, -62, null], "600 K": [-480, -285, -114, null], "900 K": [-534, -337, -155, null]}, "seebeck_coefficient_with_scattering_by_density_of_states_microvolt_per_K": {"300 K": [-345, -160, -40, null], "600 K": [-433, -240, -79, null], "900 K": [-485, -289, -113, null]}, "seebeck_coefficient_by_axis_microvolt_per_K": {"a": {"300 K": [-390, -201, -62, null], "600 K": [-480, -285, -114, null], "900 K": [-534, -337, -155, null]}, "c": {"300 K": [-390, -201, -62, null], "600 K": [-480, -285, -114, null], "900 K": [-534, -337, -155, null]}}, "conductivity_over_relaxation_time_1e18_per_ohm_m_s": {"300 K": [0.062, 0.62, 5.9, null], "600 K": [0.06, 0.6, 5.8, null], "900 K": [0.059, 0.59, 5.7, null]}, "conductivity_over_relaxation_time_by_axis_1e18_per_ohm_m_s": {"a": {"300 K": [0.062, 0.62, 5.9, null], "600 K": [0.06, 0.6, 5.8, null], "900 K": [0.059, 0.59, 5.7, null]}, "c": {"300 K": [0.062, 0.61, 5.9, null], "600 K": [0.06, 0.6, 5.8, null], "900 K": [0.059, 0.58, 5.7, null]}}, "fermi_level_above_the_conduction_band_bottom_eV": {"300 K": [-0.05, 0.02, 0.17, null], "600 K": [-0.16, -0.03, 0.15, null], "900 K": [-0.29, -0.1, 0.13, null]}, "conductivity_mass_in_electron_masses": {"300 K": [0.46, 0.46, 0.48, null], "600 K": [0.47, 0.47, 0.48, null], "900 K": [0.48, 0.48, 0.49, null]}, "seebeck_mass_in_electron_masses": {"300 K": [0.45, 0.45, 0.45, null], "600 K": [0.45, 0.45, 0.46, null], "900 K": [0.46, 0.46, 0.46, null]}, "highest_power_factor_over_relaxation_time_1e10_W_per_m_K2_s": {"300 K": 2.8, "600 K": 7.7, "900 K": 14}, "doping_at_that_power_factor_per_cm3": {"300 K": 3e+19, "600 K": 7e+19, "900 K": 1e+20}, "seebeck_coefficient_at_that_power_factor_microvolt_per_K": {"300 K": -128, "600 K": -136, "900 K": -134}, "gap_of_these_bands_eV": 4.97}, "structure": {"cell": {"a": 8.745, "c": 8.094}, "sites": [["Ca", "2a", 0, 0, 0], ["Ca", "2b", "1/3", "2/3", 0.0031], ["Ca", "2b", "1/3", "2/3", 0.5708], ["Al", "6c", 0.0207, 0.3392, 0.705], ["Al", "6c", 0.0278, 0.3419, 0.3118], ["O", "6c", 0.0984, 0.553, 0.787], ["O", "6c", 0.111, 0.2244, 0.8033], ["O", "6c", 0.1216, 0.3837, 0.5092], ["O", "6c", 0.2081, 0.7909, 0.1768]], "relaxed_in": "r²SCAN", "starting_structure": "a calculated one from the Materials Project"}, "ground_state": {"method": "r²SCAN", "program": "dft", "energy_above_hull_meV_per_atom": 20, "magnetic_order": "none"}, "notes_on_the_results": {"notes": ["The bands have a gap of 4.97 eV, against a gap of 4.97 eV without spin–orbit coupling.", "Within 0.3 eV of their bottom, the conduction bands have minima at Γ (one valley).", "The sums count the calculated bands' states within 1.2 eV of the band edges, with BoltzTraP2's limit on the Fermi function's argument (fd._FD_XMAX) set to 60. For the second set, our script finds the mean squared velocity at each energy in bins of 0.005 meV, on up to eight randomly shifted k-meshes.", "BoltzTraP2 interpolated the bands from 121 k-points that symmetry leaves distinct, and misses further points near the edges by about 1 meV. The crystal's lattice planes lie up to 8.1 Å apart, so each k-point near a band edge was put on a line of 20 across the zone, at right angles to those planes. As a check, the sums were repeated with lines of half as many, and with a Fourier series that is smoother from one line to the next, each time with other random shifts. That changes the given tables of Seebeck coefficients and conductivities by 2% or less, with a coefficient's size taken as at least 86 μV/K and at most 500.", "A null Seebeck coefficient at one doping is where the Fermi level would lie over 0.5 eV beyond the gap, which wasn't calculated.", "The remaining notes are on the crystal's structure and ground state.", "The crystal lies 20 meV per atom above another structure of this formula, one from the Materials Project in space group P2_1/m."]}, "run_times": {"this_property": ["r²SCAN+SOC single point with band energies, 3 runs (42 atoms, 3×3×3 k-mesh): from 23 s (bands at 3 k-points) to 74 s (bands at 35 k-points) on 16 vCPUs (AMD EPYC), summing to 2.4 min.", "r²SCAN+SOC single point with band energies (42 atoms, 3×3×3 k-mesh, bands at 94 k-points): 4.8 min on 16 vCPUs (Intel Xeon).", "BoltzTraP2, band interpolation and Boltzmann transport, 3 runs (42 atoms, 50 bands): from 43 s (76 irreducible k-points) to 51 s (121 irreducible k-points) on 4 vCPUs (AMD EPYC), summing to 2.4 min.", "BoltzTraP2, band interpolation and search for valleys (42 atoms, 50 bands, 33 irreducible k-points): 3 s on 4 vCPUs (AMD EPYC).", "Together these used 2.1 vCPU-hours."]}}